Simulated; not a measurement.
{"formula": "NbN", "space_group": "Fm-3m", "property": "relaxed structure and ground state", "method": {"name": "r²SCAN-L", "program": "VASP 6.6.1", "in_general": "The crystal is relaxed with density functional theory in VASP, a plane-wave PAW code, using r²SCAN-L, a meta-GGA functional that takes the density's Laplacian in place of the orbitals' kinetic energy, with spin. DFT starts from a learned potential's guess (PET-MAD or PET-OMat) where that lies near the starting structure, and from the starting structure too where the guess goes far. A few collinear magnetic orders are tried wherever a moment survives, and the relaxation keeps the starting symmetry unless such an order lowers it. All this is at 0 K, for perfectly ordered crystals, without zero-point energy, spin–orbit coupling, a Hubbard U or long-range dispersion forces. VASP gives the energies, forces and stresses, and our own optimiser moves the atoms and the cell, with the stress corrected for the finite cutoff. With moments it converges badly in VASP at these settings. In our tests on 16 small magnets a tenth of its runs failed, and only four crystals had a result after four or more hours on 16 CPUs. Four elements that it doesn't take here converged in it to energies that seem too low by over 0.1 eV per atom, and a compound could do the same.", "caveats": ["In our tests this functional took one or more elements, which it isn't run on, to energies that seem too low by over 0.1 eV per atom. A compound could do the same."]}, "structure": {"cell": {"a": 4.42}, "sites": [["Nb", "4a", 0, 0, 0], ["N", "4b", 0.5, 0.5, 0.5]], "relaxed_in": "r²SCAN-L", "starting_structure": "a measured one from the Crystallography Open Database", "before_relaxation": {"space_group": "Fm-3m", "cell": {"a": 4.382}, "sites": [["Nb", "4a", 0, 0, 0], ["N", "4b", 0.5, 0.5, 0.5]]}}, "values": {"volume_Å3_per_atom": 10.79, "density_g_per_cm3": 8.23, "formation_energy_eV_per_atom": -1.056, "band_gap_eV": 0.0, "magnetic_order": "none"}, "measured": ["Measured at an unlisted temperature: a = 4.382 Å (Yen et al., Journal of Applied Physics 38, 2268, 1967; COD 1539407). The relaxed volume is 2.6% larger."], "notes_on_the_results": {"notes": ["Relaxed NbN: space group Fm-3m, 2 atoms in the primitive cell, 10.79 Å³ per atom, 8.23 g/cm³", "Neighbours: Nb has 6 N at 2.21 Å and 12 Nb at 3.13 Å [NbN₆ octahedron]. N has 6 Nb at 2.21 Å.", "Formation energy: −1.056 eV per atom, from bcc Nb (space group Im-3m) and N₂ molecules.", "Magnetism: no moments. No lower state came from starting with parallel spins.", "Band gap (r²SCAN-L): none, so it is a metal. The density of states at the Fermi level, averaged over about 0.1 eV, is 0.47 per eV per atom."]}, "run_times": {"this_calculation": ["VASP, r²SCAN-L single point, 3 runs (2 atoms, light settings): from 24 s (6×6×6 k-mesh, spin-polarised) to 25 s (12×12×12 k-mesh) on 4 vCPUs, summing to 73 s.", "The learned potential PET-OMat, finite-difference Hessian to precondition DFT's relaxation, 2 runs (2 atoms): 10 to 15 s each on 4 vCPUs.", "VASP, r²SCAN-L relaxation, 2 runs (2 atoms, 3 steps): 70 s (13×13×13 k-mesh) and 1.7 min (17×17×17 k-mesh) on 4 vCPUs (AMD EPYC).", "VASP, r²SCAN-L single point with band energies (2 atoms, 2,000 k-points, bands at 177 k-points): 41 s on 4 vCPUs (AMD EPYC).", "Together these used 21 vCPU-minutes."]}}